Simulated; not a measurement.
{"formula": "Ca2ZnCrN4", "space_group": "Pmn2_1", "property": "elastic stiffness", "method": {"name": "r²SCAN, from the stresses under strains of about 1% with the atoms relaxed, at 0 K", "program": "dft", "known_error": "In our tests of r²SCAN on semiconductors and insulators without moments, the bulk modulus was typically 6% from the measured one (167 crystals), and the shear modulus 4%, mostly too high (57)."}, "notes": ["The constants are the independent ones, in Voigt's notation, with x along a and y in the plane of a and b.", "The remaining notes are on the crystal's structure and ground state.", "The gap in r²SCAN is typically 20 to 30% too narrow, by our tests."], "values": {"bulk_modulus_GPa": null, "shear_modulus_GPa": null, "young_modulus_GPa": null, "poisson_ratio": null, "elastically_stable": false, "elastic_constants_GPa": {"C11": 232, "C12": 83.2, "C13": 64.8, "C22": 204, "C23": 77.5, "C33": 190, "C44": 44.0, "C55": 66.7, "C66": -41.9}, "density_g_per_cm3": 3.98}, "structure": {"cell": {"a": 6.658, "b": 5.703, "c": 5.57}, "sites": [["Ca", "4b", 0.2474, 0.2279, 0], ["Zn", "2a", 0, 0.7674, 0.0194], ["Cr", "2a", 0, 0.2055, 0.5236], ["N", "2a", 0, 0.0414, 0.2633], ["N", "2a", 0, 0.9977, 0.7478], ["N", "4b", 0.2215, 0.3647, 0.5513]], "relaxed_in": "r²SCAN", "starting_structure": "a calculated one from the Alexandria database"}, "ground_state": {"method": "r²SCAN", "program": "dft", "energy_above_hull_meV_per_atom": 48, "magnetic_order": "none"}, "notes_on_the_results": {"notes": ["The crystal is mechanically unstable, and has no moduli: the strain ε₆ lowers its energy."]}, "run_times": {"this_property": ["r²SCAN relaxation in a fixed cell for the elastic constants, 7 runs (16 atoms, 96 k-points): from 12 s (2 steps) to 24 s (6 steps) on 16 vCPUs (AMD EPYC), summing to 2.3 min."]}}